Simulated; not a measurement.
{"series": "W(110) | about 7.5 Cl atoms per nm² | another conductor", "what_changes": "that conductor, and with it the match of the lattices", "about": "These values are gathered from the members' own records, and the series may have further members that aren't given here. A pair of members is compared in the methods that have both. The methods disagree on it if two put it in opposite orders, each by more than any stated margin, and it's otherwise too close to tell if one is within that margin. Signs are counted likewise. A percentage is null where the mean size is within the margin. Agreement between methods doesn't show that they're right.", "quantities": [{"quantity": "the specific resistance at 300 K, in fΩ m²", "methods_and_checks": ["Landauer transmission at zero bias between perfect leads, by plane-wave DFT, with every method on one structure. The value is 1/G − (1/G₁ + 1/G₂)/2, where G₁ and G₂ are the ballistic conductances of the two leads alone. A join with foreign atoms is in the lowest form that was found with the conductors' faces free to rearrange, and not as a process would leave it. Leads of one conductor are aligned or twinned, so their clean join has no ordinary grain boundary and little or no resistance, whereas two conductors' has its own. Its values can differ twofold between nearly tied forms, or between repeats. This method missed its lab check. On sharp joins of 27 pairs of elemental metals, the main method differed from the resistances measured in cold, mostly sputtered multilayers by a factor of 1.8 on average, with 16 too high, and several off by over threefold. A magnet counted by a quarter of the sum of its two spins' resistances. Without the 4 pairs that mix most in those samples the mean factor was 1.6. Where two pairs' measurements differ by over 75%, it ordered them rightly 83% of the time. Through a layer of h-BN it was many orders of magnitude under the one measurement, whose transferred sheet may not have been in clean contact. We found no usable measurement for a conducting liner, a residue or a compound's join."], "members": [{"member": "Cu(111)", "note": "It has 7.0 per nm². 14:18 cells of W:Cu, with their closest rows 6° apart and strains of up to 1.3%. From the bottom up, the repeat's layers of atoms around the Cl are 14 W / 14 W / 10 Cu + 3 Cl / 10 Cu + 4 Cl / 18 Cu, with 2.2, 2.1, 2.1 and 2.2 Å between their mean heights. The plane there that the fewest bonds between the leads' atoms cross has 93% as many as in the lower crystal, counting a bond as fading from 2.82 to 3.15 Å. Other forms, in r²SCAN: 3.17 (0.01 J/m² higher) and 3.26 (0.01 J/m² higher).", "r²SCAN": 2.91, "PBEsol": 2.64, "LAK": 3.39, "PBEsol+SOC": 2.97}, {"member": "Mo(110)", "note": "It has 7.1 per nm². 8:8 cells of Mo:W, with their closest rows 0° apart and strains of up to 0.3%. From the bottom up, the repeat's layers of atoms around the Cl are 8 Mo / 4 Cl + 4 Mo / 7 Mo + 1 W, with 2.3 and 2.3 Å between their mean heights. The plane there that the fewest bonds between the leads' atoms cross has 46% as many as in the lower crystal, counting a bond as fading from 2.82 to 3.15 Å. Other forms, in r²SCAN: 1.5 (0.01 J/m² higher) and 1.53 (0.02 J/m² higher).", "r²SCAN": 1.9, "PBEsol": 1.7, "LAK": 2.19, "PBEsol+SOC": 1.85}, {"member": "W(110)", "note": "It has 7.0 per nm². From the bottom up, the repeat's layers of atoms around the Cl are 8 W / 8 W / 6 W + 1 Cl / 1 Cl / 1 Cl / 6 W + 1 Cl / 8 W / 8 W, with 2.2, 2.2, 0.9, 0.7, 0.9, 2.2 and 2.2 Å between their mean heights. The plane there that the fewest bonds between the leads' atoms cross has 60% as many as in the lower crystal, counting a bond as fading from 2.83 to 3.16 Å. Other forms, in r²SCAN: 2.21 (0.06 J/m² higher) and 2.05 (0.07 J/m² higher).", "r²SCAN": 1.53, "PBEsol": 1.4, "LAK": 1.66, "PBEsol+SOC": 1.69}], "agreement": {"margin": 0.02, "all methods": {"on_each_member's_sign": {"agree": 3, "disagree": 0}, "on_each_pair's_order": {"agree": 3, "disagree": 0}}, "PBEsol against r²SCAN": {"on_each_member's_sign": {"agree": 3, "disagree": 0}, "on_each_pair's_order": {"agree": 3, "disagree": 0}, "mean_difference": -0.2, "mean_absolute_difference_as_percent_of_the_mean_size": 9.5, "mean_absolute_difference_in_changes_between_members_as_percent_of_their_mean_size": 10.1}, "LAK against r²SCAN": {"on_each_member's_sign": {"agree": 3, "disagree": 0}, "on_each_pair's_order": {"agree": 3, "disagree": 0}, "mean_difference": 0.3, "mean_absolute_difference_as_percent_of_the_mean_size": 14.2, "mean_absolute_difference_in_changes_between_members_as_percent_of_their_mean_size": 25.4}, "PBEsol+SOC against r²SCAN": {"on_each_member's_sign": {"agree": 3, "disagree": 0}, "on_each_pair's_order": {"agree": 3, "disagree": 0}, "mean_difference": 0.0567, "mean_absolute_difference_as_percent_of_the_mean_size": 4.3, "mean_absolute_difference_in_changes_between_members_as_percent_of_their_mean_size": 15.2}}}, {"quantity": "the least work of separation that was found, with the foreign atoms free to take either face, in J/m²", "methods_and_checks": ["Plane-wave DFT, at 0 K, with the other methods as single points. A join with foreign atoms is in the lowest form that was found with the conductors' faces free to rearrange, and not as a process would leave it. Leads of one conductor are aligned or twinned, so their clean join has no ordinary grain boundary and little or no resistance, whereas two conductors' has its own. Its values can differ twofold between nearly tied forms, or between repeats. The work of separation is the least that was found for a cut at the join, with the foreign atoms free to take any place on either face, so a fast crack may need more. The leads' atoms only relax after each such move, though that can rebuild a face. None comes from or goes to the bulk on parting, so the faces keep any vacancies of the join. Works of adhesion missed our lab check, on 12 similar pairs, nearly all with Cu. Clean cells at 0 K differed from the measurements, most of which were made hot, by 99% of their size on average (10 too high)."], "members": [{"member": "Cu(111)", "note": "It has 7.0 per nm². 14:18 cells of W:Cu, with their closest rows 6° apart and strains of up to 1.3%. From the bottom up, the repeat's layers of atoms around the Cl are 14 W / 14 W / 10 Cu + 3 Cl / 10 Cu + 4 Cl / 18 Cu, with 2.2, 2.1, 2.1 and 2.2 Å between their mean heights. The plane there that the fewest bonds between the leads' atoms cross has 93% as many as in the lower crystal, counting a bond as fading from 2.82 to 3.15 Å. On parting, 7 Cu of the leads moved by over 1 Å (up to 3.3), and the work includes whatever that rebuilding gains.", "r²SCAN": 0.98, "PBEsol": 1.18, "RPBE": 0.33}, {"member": "Mo(110)", "note": "It has 7.1 per nm². 8:8 cells of Mo:W, with their closest rows 0° apart and strains of up to 0.3%. From the bottom up, the repeat's layers of atoms around the Cl are 8 Mo / 4 Cl + 4 Mo / 7 Mo + 1 W, with 2.3 and 2.3 Å between their mean heights. The plane there that the fewest bonds between the leads' atoms cross has 46% as many as in the lower crystal, counting a bond as fading from 2.82 to 3.15 Å.", "r²SCAN": 1.43, "PBEsol": 1.9, "RPBE": 0.79}, {"member": "W(110)", "note": "It has 7.0 per nm². From the bottom up, the repeat's layers of atoms around the Cl are 8 W / 8 W / 6 W + 1 Cl / 1 Cl / 1 Cl / 6 W + 1 Cl / 8 W / 8 W, with 2.2, 2.2, 0.9, 0.7, 0.9, 2.2 and 2.2 Å between their mean heights. The plane there that the fewest bonds between the leads' atoms cross has 60% as many as in the lower crystal, counting a bond as fading from 2.83 to 3.16 Å.", "r²SCAN": 1.81, "PBEsol": 2.4, "RPBE": 1.15}], "agreement": {"margin": 0.05, "all methods": {"on_each_member's_sign": {"agree": 3, "disagree": 0}, "on_each_pair's_order": {"agree": 3, "disagree": 0}}, "PBEsol against r²SCAN": {"on_each_member's_sign": {"agree": 3, "disagree": 0}, "on_each_pair's_order": {"agree": 3, "disagree": 0}, "mean_difference": 0.42, "mean_absolute_difference_as_percent_of_the_mean_size": 29.9, "mean_absolute_difference_in_changes_between_members_as_percent_of_their_mean_size": 47.0}, "RPBE against r²SCAN": {"on_each_member's_sign": {"agree": 3, "disagree": 0}, "on_each_pair's_order": {"agree": 3, "disagree": 0}, "mean_difference": -0.65, "mean_absolute_difference_as_percent_of_the_mean_size": 46.2, "mean_absolute_difference_in_changes_between_members_as_percent_of_their_mean_size": 2.4}}}]}